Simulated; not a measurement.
{"material": "amorphous P₀.₇Ga₀.₃O₁.₈₉N₀.₂₁ on 4H-SiC", "family": "amorphous insulators on GaN and silicon carbide", "design": {"channel": "4H-SiC", "host": "P", "guest": "Ga", "share": 0.3, "nitrogen": 0.1}, "what": "one periodic stack of amorphous P₀.₇Ga₀.₃O₁.₈₉N₀.₂₁ and 4H-SiC(0001), with two interfaces", "formula": "Ga10C120H24N8O75P24Si120", "method": "Quenched from the melt with the learned potential PET-MAD, and partly relaxed in r²SCAN with the channel's inner planes held. The barriers use this stack's line-up, HSE06 edges for the channel, and dielectric-dependent PBE0 edges for the vibrating glass. The channel is two mirrored halves, whose backs are capped with hydrogen and face each other across a gap.", "check_against_measurements": {"summary": "Barriers for holes were compared with 18 photoemission values from three groups, mostly of simple oxides on GaN. A change of insulator within one group's values was 0.63 eV off, against 1.03 eV for predicting no change, but among the metal oxides alone it was hardly better than predicting no change. Barriers for electrons failed the same check (1.6 eV off, no better than no change), and oxynitrides, the interface's own dipole and the other properties are unchecked.", "properties": {"barrier for holes": {"bar": "missed, with an error in a change of 0.63 eV, where 0.5 was allowed and predicting no change gives 1.03", "least_change_taken_as_resolved": "0.65 eV"}}, "failed": {"barrier for electrons": "an error in a change of 1.63 eV, against a bar of 0.50 and 1.60 for predicting no change"}}, "known_limit": "Against 12 measured cases on GaN and SiC, ten of this method's conduction edges were within about 0.8 eV, as often high as low. MgO's was about 3 eV too low, and that of an oxide of Al and Ti 1.5 eV too high. So a change in the barrier for electrons between insulators was no better than predicting none.", "caveats": ["By our own rule, a cell is partly crystallised if its cations' strongest Bragg peak is over half a perfect crystal's. Glassy ones have 0.15 to 0.4 of it, and some lie between.", "The hybrid's gaps of these glasses can miss those of real films by about 2 eV either way. Silica's is 9.9 eV against a measured 8.9 (Afanas'ev and Stesmans, 2000), and MgO's barriers on GaN are 2.3 eV for holes and 0.1 for electrons, against a measured 1.2 and 2.8 (Supardan and colleagues, 2019)."], "quench_ps": 13.8, "partly_crystallised": false, "strongest_bragg_peak_of_the_cations": 0.23, "barriers_ev": {"electrons": 4.14, "holes": 0.647}, "r2scan_gap_at_one_k_point_ev": 0.36, "largest_force_left_ev_angstrom": 0.079, "structure_from_learned_potential": {"lattice_angstrom": [[9.228, 5.328, 0.0], [-9.228, 5.328, 0.0], [0.0, 0.0, 47.925]], "sites_fractional": [["Si", 0.0079, 0.5034, 0.5701], ["Si", 0.1647, 0.8271, 0.5737], ["Si", 0.9999, 0.0004, 0.5697], ["Si", 0.1633, 0.3285, 0.5707], ["Si", 0.3302, 0.666, 0.5707], ["Si", 0.327, 0.1665, 0.5725], ["Si", 0.4985, 0.5065, 0.573], ["Si", 0.6661, 0.835, 0.5709], ["Si", 0.5006, 0.9997, 0.5715], ["Si", 0.6715, 0.3392, 0.5724], ["Si", 0.8313, 0.6635, 0.572], ["Si", 0.8294, 0.1636, 0.5713], ["C", 0.1685, 0.6683, 0.5566], ["C", 0.3323, 0.0006, 0.561], ["C", 0.166, 0.1659, 0.557], ["C", 0.3293, 0.4979, 0.5589], ["C", 0.4989, 0.8328, 0.5585], ["C", 0.4993, 0.335, 0.5612], ["C", 0.6676, 0.669, 0.5589], ["C", 0.8325, 0.0, 0.5581], ["C", 0.6656, 0.169, 0.5592], ["C", 0.8368, 0.5013, 0.5586], ["C", 0.9988, 0.8316, 0.5599], ["C", 0.9967, 0.3297, 0.5592], ["Si", 0.167, 0.6673, 0.5184], ["Si", 0.3329, 0.9999, 0.52], ["Si", 0.167, 0.1667, 0.5184], ["Si", 0.3324, 0.4995, 0.5193], ["Si", 0.4994, 0.833, 0.519], ["Si", 0.4996, 0.3335, 0.5201], ["Si", 0.667, 0.6673, 0.5193], ["Si", 0.8332, 1.0, 0.5187], ["Si", 0.6665, 0.1675, 0.5193], ["Si", 0.8341, 0.5004, 0.5191], ["Si", 0.9997, 0.8324, 0.5196], ["Si", 0.9993, 0.3325, 0.5191], ["C", 0.1667, 0.5, 0.5063], ["C", 0.3333, 0.8333, 0.5063], ["C", 0.1667, 1.0, 0.5063], ["C", 0.3333, 0.3333, 0.5063], ["C", 0.5, 0.6667, 0.5063], ["C", 0.5, 0.1667, 0.5063], ["C", 0.6667, 0.5, 0.5063], ["C", 0.8333, 0.8333, 0.5063], ["C", 0.6667, 1.0, 0.5063], ["C", 0.8333, 0.3333, 0.5063], ["C", 0.0, 0.6667, 0.5063], ["C", 0.0, 0.1667, 0.5063], ["Si", 0.1667, 0.5, 0.4667], ["Si", 0.3333, 0.8333, 0.4667], ["Si", 0.1667, 1.0, 0.4667], ["Si", 0.3333, 0.3333, 0.4667], ["Si", 0.5, 0.6667, 0.4667], ["Si", 0.5, 0.1667, 0.4667], ["Si", 0.6667, 0.5, 0.4667], ["Si", 0.8333, 0.8333, 0.4667], ["Si", 0.6667, 1.0, 0.4667], ["Si", 0.8333, 0.3333, 0.4667], ["Si", 0.0, 0.6667, 0.4667], ["Si", 0.0, 0.1667, 0.4667], ["C", 0.1667, 0.6667, 0.4536], ["C", 0.3333, 0.0, 0.4536], ["C", 0.1667, 0.1667, 0.4536], ["C", 0.3333, 0.5, 0.4536], ["C", 0.5, 0.8333, 0.4536], ["C", 0.5, 0.3333, 0.4536], ["C", 0.6667, 0.6667, 0.4536], ["C", 0.8333, 0.0, 0.4536], ["C", 0.6667, 0.1667, 0.4536], ["C", 0.8333, 0.5, 0.4536], ["C", 0.0, 0.8333, 0.4536], ["C", 0.0, 0.3333, 0.4536], ["Si", 0.1667, 0.6667, 0.4142], ["Si", 0.3333, 0.0, 0.4142], ["Si", 0.1667, 0.1667, 0.4142], ["Si", 0.3333, 0.5, 0.4142], ["Si", 0.5, 0.8333, 0.4142], ["Si", 0.5, 0.3333, 0.4142], ["Si", 0.6667, 0.6667, 0.4142], ["Si", 0.8333, 0.0, 0.4142], ["Si", 0.6667, 0.1667, 0.4142], ["Si", 0.8333, 0.5, 0.4142], ["Si", 0.0, 0.8333, 0.4142], ["Si", 0.0, 0.3333, 0.4142], ["C", 1.0, 0.5, 0.4012], ["C", 0.1667, 0.8333, 0.4012], ["C", 0.0, 0.0, 0.4012], ["C", 0.1667, 0.3333, 0.4012], ["C", 0.3333, 0.6667, 0.4012], ["C", 0.3333, 0.1667, 0.4012], ["C", 0.5, 0.5, 0.4012], ["C", 0.6667, 0.8333, 0.4012], ["C", 0.5, 1.0, 0.4012], ["C", 0.6667, 0.3333, 0.4012], ["C", 0.8333, 0.6667, 0.4012], ["C", 0.8333, 0.1667, 0.4012], ["Si", 1.0, 0.5, 0.3617], ["Si", 0.1667, 0.8333, 0.3617], ["Si", 0.0, 0.0, 0.3617], ["Si", 0.1667, 0.3333, 0.3617], ["Si", 0.3333, 0.6667, 0.3617], ["Si", 0.3333, 0.1667, 0.3617], ["Si", 0.5, 0.5, 0.3617], ["Si", 0.6667, 0.8333, 0.3617], ["Si", 0.5, 1.0, 0.3617], ["Si", 0.6667, 0.3333, 0.3617], ["Si", 0.8333, 0.6667, 0.3617], ["Si", 0.8333, 0.1667, 0.3617], ["C", 0.1667, 0.6667, 0.3485], ["C", 0.3333, 0.0, 0.3485], ["C", 0.1667, 0.1667, 0.3485], ["C", 0.3333, 0.5, 0.3485], ["C", 0.5, 0.8333, 0.3485], ["C", 0.5, 0.3333, 0.3485], ["C", 0.6667, 0.6667, 0.3485], ["C", 0.8333, 0.0, 0.3485], ["C", 0.6667, 0.1667, 0.3485], ["C", 0.8333, 0.5, 0.3485], ["C", 0.0, 0.8333, 0.3485], ["C", 0.0, 0.3333, 0.3485], ["H", 0.1667, 0.6667, 0.3262], ["H", 0.3333, 0.0, 0.3262], ["H", 0.1667, 0.1667, 0.3262], ["H", 0.3333, 0.5, 0.3262], ["H", 0.5, 0.8333, 0.3262], ["H", 0.5, 0.3333, 0.3262], ["H", 0.6667, 0.6667, 0.3262], ["H", 0.8333, 0.0, 0.3262], ["H", 0.6667, 0.1667, 0.3262], ["H", 0.8333, 0.5, 0.3262], ["H", 0.0, 0.8333, 0.3262], ["H", 0.0, 0.3333, 0.3262], ["Si", 0.0076, 0.5087, 0.998], ["Si", 0.1678, 0.8416, 0.0015], ["Si", 0.995, 0.0087, 0.9996], ["Si", 0.1684, 0.3315, 0.9996], ["Si", 0.3271, 0.6693, 0.9981], ["Si", 0.333, 0.1648, 0.0017], ["Si", 0.5003, 0.5024, 0.0013], ["Si", 0.6659, 0.8329, 0.0017], ["Si", 0.5065, 0.0047, 0.0006], ["Si", 0.6677, 0.3424, 0.0009], ["Si", 0.8328, 0.6687, 0.0016], ["Si", 0.831, 0.1692, 1.0], ["C", 0.1667, 0.6724, 0.0131], ["C", 0.3385, 0.0018, 0.0139], ["C", 0.1671, 0.1661, 0.0139], ["C", 0.3333, 0.5045, 0.0118], ["C", 0.4978, 0.8329, 0.012], ["C", 0.4985, 0.3349, 0.0135], ["C", 0.6665, 0.6681, 0.0143], ["C", 0.8274, 0.002, 0.0139], ["C", 0.6677, 0.1742, 0.0129], ["C", 0.8382, 0.5037, 0.0128], ["C", 0.9976, 0.8385, 0.0124], ["C", 0.0006, 0.3363, 0.0113], ["Si", 0.1666, 0.6673, 0.0525], ["Si", 0.3345, 0.0001, 0.0531], ["Si", 0.1666, 0.1664, 0.0528], ["Si", 0.3332, 0.5011, 0.0521], ["Si", 0.4989, 0.8327, 0.0524], ["Si", 0.4994, 0.3334, 0.053], ["Si", 0.6667, 0.6671, 0.0533], ["Si", 0.8324, 0.0005, 0.053], ["Si", 0.6669, 0.1683, 0.0527], ["Si", 0.835, 0.5005, 0.0526], ["Si", 0.9994, 0.8344, 0.0525], ["Si", 0.9999, 0.334, 0.0518], ["C", 0.1667, 0.5, 0.0656], ["C", 0.3333, 0.8333, 0.0656], ["C", 0.1667, 1.0, 0.0656], ["C", 0.3333, 0.3333, 0.0656], ["C", 0.5, 0.6667, 0.0656], ["C", 0.5, 0.1667, 0.0656], ["C", 0.6667, 0.5, 0.0656], ["C", 0.8333, 0.8333, 0.0656], ["C", 0.6667, 1.0, 0.0656], ["C", 0.8333, 0.3333, 0.0656], ["C", 0.0, 0.6667, 0.0656], ["C", 0.0, 0.1667, 0.0656], ["Si", 0.1667, 0.5, 0.1051], ["Si", 0.3333, 0.8333, 0.1051], ["Si", 0.1667, 1.0, 0.1051], ["Si", 0.3333, 0.3333, 0.1051], ["Si", 0.5, 0.6667, 0.1051], ["Si", 0.5, 0.1667, 0.1051], ["Si", 0.6667, 0.5, 0.1051], ["Si", 0.8333, 0.8333, 0.1051], ["Si", 0.6667, 1.0, 0.1051], ["Si", 0.8333, 0.3333, 0.1051], ["Si", 0.0, 0.6667, 0.1051], ["Si", 0.0, 0.1667, 0.1051], ["C", 0.1667, 0.6667, 0.1182], ["C", 0.3333, 0.0, 0.1182], ["C", 0.1667, 0.1667, 0.1182], ["C", 0.3333, 0.5, 0.1182], ["C", 0.5, 0.8333, 0.1182], ["C", 0.5, 0.3333, 0.1182], ["C", 0.6667, 0.6667, 0.1182], ["C", 0.8333, 0.0, 0.1182], ["C", 0.6667, 0.1667, 0.1182], ["C", 0.8333, 0.5, 0.1182], ["C", 0.0, 0.8333, 0.1182], ["C", 0.0, 0.3333, 0.1182], ["Si", 0.1667, 0.6667, 0.1576], ["Si", 0.3333, 0.0, 0.1576], ["Si", 0.1667, 0.1667, 0.1576], ["Si", 0.3333, 0.5, 0.1576], ["Si", 0.5, 0.8333, 0.1576], ["Si", 0.5, 0.3333, 0.1576], ["Si", 0.6667, 0.6667, 0.1576], ["Si", 0.8333, 0.0, 0.1576], ["Si", 0.6667, 0.1667, 0.1576], ["Si", 0.8333, 0.5, 0.1576], ["Si", 0.0, 0.8333, 0.1576], ["Si", 0.0, 0.3333, 0.1576], ["C", 1.0, 0.5, 0.1706], ["C", 0.1667, 0.8333, 0.1706], ["C", 0.0, 0.0, 0.1706], ["C", 0.1667, 0.3333, 0.1706], ["C", 0.3333, 0.6667, 0.1706], ["C", 0.3333, 0.1667, 0.1706], ["C", 0.5, 0.5, 0.1706], ["C", 0.6667, 0.8333, 0.1706], ["C", 0.5, 1.0, 0.1706], ["C", 0.6667, 0.3333, 0.1706], ["C", 0.8333, 0.6667, 0.1706], ["C", 0.8333, 0.1667, 0.1706], ["Si", 1.0, 0.5, 0.2102], ["Si", 0.1667, 0.8333, 0.2102], ["Si", 0.0, 0.0, 0.2102], ["Si", 0.1667, 0.3333, 0.2102], ["Si", 0.3333, 0.6667, 0.2102], ["Si", 0.3333, 0.1667, 0.2102], ["Si", 0.5, 0.5, 0.2102], ["Si", 0.6667, 0.8333, 0.2102], ["Si", 0.5, 1.0, 0.2102], ["Si", 0.6667, 0.3333, 0.2102], ["Si", 0.8333, 0.6667, 0.2102], ["Si", 0.8333, 0.1667, 0.2102], ["C", 0.1667, 0.6667, 0.2233], ["C", 0.3333, 0.0, 0.2233], ["C", 0.1667, 0.1667, 0.2233], ["C", 0.3333, 0.5, 0.2233], ["C", 0.5, 0.8333, 0.2233], ["C", 0.5, 0.3333, 0.2233], ["C", 0.6667, 0.6667, 0.2233], ["C", 0.8333, 0.0, 0.2233], ["C", 0.6667, 0.1667, 0.2233], ["C", 0.8333, 0.5, 0.2233], ["C", 0.0, 0.8333, 0.2233], ["C", 0.0, 0.3333, 0.2233], ["H", 0.1667, 0.6667, 0.2456], ["H", 0.3333, 0.0, 0.2456], ["H", 0.1667, 0.1667, 0.2456], ["H", 0.3333, 0.5, 0.2456], ["H", 0.5, 0.8333, 0.2456], ["H", 0.5, 0.3333, 0.2456], ["H", 0.6667, 0.6667, 0.2456], ["H", 0.8333, 0.0, 0.2456], ["H", 0.6667, 0.1667, 0.2456], ["H", 0.8333, 0.5, 0.2456], ["H", 0.0, 0.8333, 0.2456], ["H", 0.0, 0.3333, 0.2456], ["P", 0.669, 0.1031, 0.9456], ["P", 0.9612, 0.6246, 0.7604], ["O", 0.6613, 0.8172, 0.9665], ["P", 0.1946, 0.0529, 0.8547], ["N", 0.3326, 0.0347, 0.8423], ["O", 0.1688, 0.7163, 0.9231], ["O", 0.1077, 0.7527, 0.756], ["O", 0.8132, 0.3729, 0.8101], ["O", 0.5795, 0.6966, 0.6638], ["O", 0.2256, 0.7657, 0.8592], ["O", 0.1429, 0.9497, 0.88], ["O", 0.2626, 0.3675, 0.8248], ["O", 0.9018, 0.6249, 0.7905], ["O", 0.9993, 0.4496, 0.6914], ["O", 0.3007, 0.9828, 0.7186], ["O", 0.5032, 0.5399, 0.6051], ["Ga", 0.2599, 0.8675, 0.8945], ["O", 0.8028, 0.1353, 0.6062], ["O", 0.7715, 0.2103, 0.6806], ["N", 0.4305, 0.9083, 0.7568], ["Ga", 0.2729, 0.2345, 0.6745], ["O", 0.7091, 0.6999, 0.7088], ["O", 0.6233, 0.2065, 0.853], ["O", 0.1358, 0.0222, 0.9325], ["P", 0.1697, 0.5993, 0.9413], ["O", 0.9432, 0.478, 0.7534], ["O", 0.1761, 0.871, 0.9678], ["O", 0.8007, 0.819, 0.9216], ["O", 0.5724, 0.1032, 0.7185], ["N", 0.429, 0.5713, 0.7076], ["P", 0.3264, 0.4344, 0.7257], ["O", 0.9108, 0.2354, 0.726], ["P", 0.6496, 0.6114, 0.843], ["O", 0.0138, 0.0217, 0.6041], ["O", 0.3343, 0.3824, 0.6516], ["Ga", 0.5988, 0.0105, 0.6878], ["O", 0.6679, 0.375, 0.9662], ["N", 0.0861, 0.0447, 0.8322], ["O", 0.9738, 0.0344, 0.9676], ["O", 0.1088, 0.1342, 0.6488], ["O", 0.6353, 0.4419, 0.7867], ["Ga", 0.5009, 0.5312, 0.6429], ["O", 0.6177, 0.698, 0.8241], ["O", 0.0339, 0.5393, 0.9638], ["O", 0.4713, 0.9286, 0.8353], ["O", 0.1702, 0.4816, 0.926], ["O", 0.6983, 0.3638, 0.607], ["O", 0.5375, 0.0139, 0.9661], ["Ga", 0.1064, 0.1765, 0.9421], ["O", 0.6621, 0.9922, 0.6494], ["P", 0.6747, 0.8341, 0.9349], ["O", 0.8526, 0.6575, 0.7427], ["O", 0.6674, 0.8636, 0.6056], ["O", 0.3477, 0.989, 0.928], ["O", 0.1473, 0.2945, 0.6052], ["P", 0.6837, 0.6596, 0.905], ["O", 0.4587, 0.9899, 0.8848], ["O", 0.5048, 0.4498, 0.8486], ["P", 0.1436, 0.1576, 0.6185], ["P", 0.4967, 0.0646, 0.8562], ["P", 0.5657, 0.7014, 0.6958], ["O", 0.8063, 0.1615, 0.9652], ["O", 0.8052, 0.6455, 0.9671], ["P", 0.2993, 0.866, 0.8343], ["O", 0.3145, 0.6666, 0.6052], ["O", 0.2786, 0.2874, 0.7103], ["N", 0.1603, 0.7971, 0.6081], ["N", 0.2845, 0.2241, 0.8689], ["O", 0.4474, 0.1632, 0.7554], ["O", 0.4042, 0.9183, 0.6763], ["O", 0.5303, 0.0005, 0.6061], ["O", 0.6476, 0.4855, 0.6467], ["O", 0.5309, 0.5075, 0.9669], ["P", 0.3399, 0.3764, 0.8512], ["O", 0.1774, 0.3248, 0.9668], ["P", 0.4441, 0.0344, 0.7393], ["O", 0.8603, 0.5975, 0.6925], ["O", 0.1727, 0.634, 0.6485], ["P", 0.285, 0.9466, 0.6866], ["Ga", 0.2769, 0.7564, 0.7726], ["O", 0.3313, 0.3149, 0.9221], ["P", 0.7695, 0.4792, 0.8045], ["N", 0.7023, 0.6725, 0.8739], ["Ga", 0.5304, 0.3579, 0.7547], ["P", 0.2499, 0.0063, 0.9475], ["P", 0.8928, 0.2988, 0.7005], ["Ga", 0.0977, 0.1872, 0.8103], ["O", 0.8921, 0.5208, 0.6423], ["O", 0.7536, 0.5552, 0.8326], ["O", 0.2984, 0.4411, 0.8777], ["P", 0.7631, 0.5027, 0.6268], ["O", 0.6416, 0.4403, 0.7221], ["O", 0.3047, 0.0823, 0.6716], ["O", 0.3061, 0.6749, 0.964], ["O", 0.2277, 0.8134, 0.8071], ["O", 0.286, 0.1618, 0.6072], ["O", 0.3356, 0.1433, 0.9674], ["Ga", 0.0881, 0.4154, 0.7664], ["P", 0.2433, 0.294, 0.8969], ["O", 0.1339, 0.8151, 0.6826], ["O", 0.6781, 0.9757, 0.9275], ["P", 0.6654, 0.9979, 0.6188], ["O", 0.6652, 0.2041, 0.9262], ["N", 0.6735, 0.5271, 0.9215], ["P", 0.763, 0.592, 0.7152], ["O", 0.8113, 0.6366, 0.6064], ["O", 0.2134, 0.5768, 0.7841], ["O", 0.4013, 0.4224, 0.7527], ["O", 0.0303, 0.2422, 0.7831], ["O", 0.6061, 0.8557, 0.7036], ["Ga", 0.023, 0.619, 0.6723], ["O", 0.1909, 0.439, 0.7333], ["P", 0.6682, 0.5108, 0.9537], ["O", 0.0469, 0.5144, 0.6035], ["O", 0.5566, 0.6992, 0.9187], ["O", 0.0815, 0.2116, 0.9041], ["P", 0.1726, 0.6631, 0.6177]]}, "structure_after_r2scan": {"lattice_angstrom": [[9.228, 5.328, 0.0], [-9.228, 5.328, 0.0], [0.0, 0.0, 47.925]], "sites_fractional": [["Si", 0.0093, 0.501, 0.5702], ["Si", 0.1652, 0.8245, 0.5739], ["Si", 0.0008, 0.9991, 0.57], ["Si", 0.1649, 0.3267, 0.5714], ["Si", 0.332, 0.6647, 0.5704], ["Si", 0.3275, 0.163, 0.5725], ["Si", 0.4987, 0.5026, 0.5734], ["Si", 0.6663, 0.8322, 0.5707], ["Si", 0.5012, 0.9974, 0.5717], ["Si", 0.6733, 0.3374, 0.5726], ["Si", 0.8325, 0.6613, 0.5722], ["Si", 0.8291, 0.1603, 0.5718], ["C", 0.1691, 0.6664, 0.5563], ["C", 0.333, 0.998, 0.5608], ["C", 0.1669, 0.1646, 0.557], ["C", 0.3304, 0.4961, 0.559], ["C", 0.4999, 0.8314, 0.5581], ["C", 0.5003, 0.3323, 0.5613], ["C", 0.6679, 0.666, 0.5592], ["C", 0.8332, 0.9979, 0.5581], ["C", 0.6664, 0.1672, 0.5592], ["C", 0.8382, 0.4997, 0.5585], ["C", 0.9994, 0.8302, 0.56], ["C", 0.9972, 0.3267, 0.5595], ["Si", 0.1671, 0.667, 0.5185], ["Si", 0.3331, 0.9994, 0.5202], ["Si", 0.1671, 0.1666, 0.5186], ["Si", 0.3324, 0.4989, 0.5195], ["Si", 0.4995, 0.8327, 0.519], ["Si", 0.4997, 0.3329, 0.5204], ["Si", 0.667, 0.6668, 0.5196], ["Si", 0.8333, 0.9997, 0.519], ["Si", 0.6666, 0.1672, 0.5195], ["Si", 0.8344, 0.5002, 0.5193], ["Si", 0.9998, 0.8321, 0.5199], ["Si", 0.9992, 0.3317, 0.5195], ["C", 0.1667, 0.5, 0.5063], ["C", 0.3333, 0.8333, 0.5063], ["C", 0.1667, 1.0, 0.5063], ["C", 0.3333, 0.3333, 0.5063], ["C", 0.5, 0.6667, 0.5063], ["C", 0.5, 0.1667, 0.5063], ["C", 0.6667, 0.5, 0.5063], ["C", 0.8333, 0.8333, 0.5063], ["C", 0.6667, 1.0, 0.5063], ["C", 0.8333, 0.3333, 0.5063], ["C", 0.0, 0.6667, 0.5063], ["C", 0.0, 0.1667, 0.5063], ["Si", 0.1667, 0.5, 0.4667], ["Si", 0.3333, 0.8333, 0.4667], ["Si", 0.1667, 1.0, 0.4667], ["Si", 0.3333, 0.3333, 0.4667], ["Si", 0.5, 0.6667, 0.4667], ["Si", 0.5, 0.1667, 0.4667], ["Si", 0.6667, 0.5, 0.4667], ["Si", 0.8333, 0.8333, 0.4667], ["Si", 0.6667, 1.0, 0.4667], ["Si", 0.8333, 0.3333, 0.4667], ["Si", 0.0, 0.6667, 0.4667], ["Si", 0.0, 0.1667, 0.4667], ["C", 0.1667, 0.6667, 0.4536], ["C", 0.3333, 0.0, 0.4536], ["C", 0.1667, 0.1667, 0.4536], ["C", 0.3333, 0.5, 0.4536], ["C", 0.5, 0.8333, 0.4536], ["C", 0.5, 0.3333, 0.4536], ["C", 0.6667, 0.6667, 0.4536], ["C", 0.8333, 0.0, 0.4536], ["C", 0.6667, 0.1667, 0.4536], ["C", 0.8333, 0.5, 0.4536], ["C", 0.0, 0.8333, 0.4536], ["C", 0.0, 0.3333, 0.4536], ["Si", 0.1667, 0.6667, 0.4142], ["Si", 0.3333, 0.0, 0.4142], ["Si", 0.1667, 0.1667, 0.4142], ["Si", 0.3333, 0.5, 0.4142], ["Si", 0.5, 0.8333, 0.4142], ["Si", 0.5, 0.3333, 0.4142], ["Si", 0.6667, 0.6667, 0.4142], ["Si", 0.8333, 0.0, 0.4142], ["Si", 0.6667, 0.1667, 0.4142], ["Si", 0.8333, 0.5, 0.4142], ["Si", 0.0, 0.8333, 0.4142], ["Si", 0.0, 0.3333, 0.4142], ["C", 1.0, 0.5, 0.4012], ["C", 0.1667, 0.8333, 0.4012], ["C", 0.0, 0.0, 0.4012], ["C", 0.1667, 0.3333, 0.4012], ["C", 0.3333, 0.6667, 0.4012], ["C", 0.3333, 0.1667, 0.4012], ["C", 0.5, 0.5, 0.4012], ["C", 0.6667, 0.8333, 0.4012], ["C", 0.5, 1.0, 0.4012], ["C", 0.6667, 0.3333, 0.4012], ["C", 0.8333, 0.6667, 0.4012], ["C", 0.8333, 0.1667, 0.4012], ["Si", 1.0, 0.5, 0.3617], ["Si", 0.1667, 0.8333, 0.3617], ["Si", 0.0, 0.0, 0.3617], ["Si", 0.1667, 0.3333, 0.3617], ["Si", 0.3333, 0.6667, 0.3617], ["Si", 0.3333, 0.1667, 0.3617], ["Si", 0.5, 0.5, 0.3617], ["Si", 0.6667, 0.8333, 0.3617], ["Si", 0.5, 1.0, 0.3617], ["Si", 0.6667, 0.3333, 0.3617], ["Si", 0.8333, 0.6667, 0.3617], ["Si", 0.8333, 0.1667, 0.3617], ["C", 0.1667, 0.6667, 0.3485], ["C", 0.3333, 0.0, 0.3485], ["C", 0.1667, 0.1667, 0.3485], ["C", 0.3333, 0.5, 0.3485], ["C", 0.5, 0.8333, 0.3485], ["C", 0.5, 0.3333, 0.3485], ["C", 0.6667, 0.6667, 0.3485], ["C", 0.8333, 0.0, 0.3485], ["C", 0.6667, 0.1667, 0.3485], ["C", 0.8333, 0.5, 0.3485], ["C", 0.0, 0.8333, 0.3485], ["C", 0.0, 0.3333, 0.3485], ["H", 0.1667, 0.6667, 0.3262], ["H", 0.3333, 0.0, 0.3262], ["H", 0.1667, 0.1667, 0.3262], ["H", 0.3333, 0.5, 0.3262], ["H", 0.5, 0.8333, 0.3262], ["H", 0.5, 0.3333, 0.3262], ["H", 0.6667, 0.6667, 0.3262], ["H", 0.8333, 0.0, 0.3262], ["H", 0.6667, 0.1667, 0.3262], ["H", 0.8333, 0.5, 0.3262], ["H", 0.0, 0.8333, 0.3262], ["H", 0.0, 0.3333, 0.3262], ["Si", 0.007, 0.5071, 0.9982], ["Si", 0.1679, 0.8401, 0.0012], ["Si", 0.9956, 0.0092, 0.9992], ["Si", 0.1695, 0.3308, 0.9995], ["Si", 0.3269, 0.667, 0.9982], ["Si", 0.333, 0.1634, 0.0013], ["Si", 0.5002, 0.5011, 0.001], ["Si", 0.6662, 0.8318, 0.0012], ["Si", 0.5064, 0.0033, 0.0002], ["Si", 0.6675, 0.341, 0.0008], ["Si", 0.8331, 0.6677, 0.0014], ["Si", 0.8316, 0.1683, 0.9997], ["C", 0.1668, 0.6714, 0.0132], ["C", 0.3386, 0.0007, 0.0139], ["C", 0.1677, 0.1653, 0.0139], ["C", 0.3339, 0.5035, 0.012], ["C", 0.4982, 0.8318, 0.0118], ["C", 0.4983, 0.3336, 0.0135], ["C", 0.6666, 0.6674, 0.0142], ["C", 0.8273, 0.0007, 0.0136], ["C", 0.6679, 0.1731, 0.0128], ["C", 0.838, 0.5026, 0.0129], ["C", 0.998, 0.838, 0.0121], ["C", 0.0011, 0.3352, 0.0114], ["Si", 0.1666, 0.6672, 0.0524], ["Si", 0.3346, 0.9999, 0.0529], ["Si", 0.1666, 0.1661, 0.0526], ["Si", 0.3335, 0.5008, 0.052], ["Si", 0.4989, 0.8324, 0.0521], ["Si", 0.4991, 0.3329, 0.0528], ["Si", 0.6666, 0.667, 0.0531], ["Si", 0.8322, 0.0001, 0.0527], ["Si", 0.6668, 0.1681, 0.0525], ["Si", 0.8349, 0.5002, 0.0525], ["Si", 0.9993, 0.8343, 0.0522], ["Si", 0.9998, 0.3336, 0.0517], ["C", 0.1667, 0.5, 0.0656], ["C", 0.3333, 0.8333, 0.0656], ["C", 0.1667, 1.0, 0.0656], ["C", 0.3333, 0.3333, 0.0656], ["C", 0.5, 0.6667, 0.0656], ["C", 0.5, 0.1667, 0.0656], ["C", 0.6667, 0.5, 0.0656], ["C", 0.8333, 0.8333, 0.0656], ["C", 0.6667, 1.0, 0.0656], ["C", 0.8333, 0.3333, 0.0656], ["C", 0.0, 0.6667, 0.0656], ["C", 0.0, 0.1667, 0.0656], ["Si", 0.1667, 0.5, 0.1051], ["Si", 0.3333, 0.8333, 0.1051], ["Si", 0.1667, 1.0, 0.1051], ["Si", 0.3333, 0.3333, 0.1051], ["Si", 0.5, 0.6667, 0.1051], ["Si", 0.5, 0.1667, 0.1051], ["Si", 0.6667, 0.5, 0.1051], ["Si", 0.8333, 0.8333, 0.1051], ["Si", 0.6667, 1.0, 0.1051], ["Si", 0.8333, 0.3333, 0.1051], ["Si", 0.0, 0.6667, 0.1051], ["Si", 0.0, 0.1667, 0.1051], ["C", 0.1667, 0.6667, 0.1182], ["C", 0.3333, 0.0, 0.1182], ["C", 0.1667, 0.1667, 0.1182], ["C", 0.3333, 0.5, 0.1182], ["C", 0.5, 0.8333, 0.1182], ["C", 0.5, 0.3333, 0.1182], ["C", 0.6667, 0.6667, 0.1182], ["C", 0.8333, 0.0, 0.1182], ["C", 0.6667, 0.1667, 0.1182], ["C", 0.8333, 0.5, 0.1182], ["C", 0.0, 0.8333, 0.1182], ["C", 0.0, 0.3333, 0.1182], ["Si", 0.1667, 0.6667, 0.1576], ["Si", 0.3333, 0.0, 0.1576], ["Si", 0.1667, 0.1667, 0.1576], ["Si", 0.3333, 0.5, 0.1576], ["Si", 0.5, 0.8333, 0.1576], ["Si", 0.5, 0.3333, 0.1576], ["Si", 0.6667, 0.6667, 0.1576], ["Si", 0.8333, 0.0, 0.1576], ["Si", 0.6667, 0.1667, 0.1576], ["Si", 0.8333, 0.5, 0.1576], ["Si", 0.0, 0.8333, 0.1576], ["Si", 0.0, 0.3333, 0.1576], ["C", 1.0, 0.5, 0.1706], ["C", 0.1667, 0.8333, 0.1706], ["C", 0.0, 0.0, 0.1706], ["C", 0.1667, 0.3333, 0.1706], ["C", 0.3333, 0.6667, 0.1706], ["C", 0.3333, 0.1667, 0.1706], ["C", 0.5, 0.5, 0.1706], ["C", 0.6667, 0.8333, 0.1706], ["C", 0.5, 1.0, 0.1706], ["C", 0.6667, 0.3333, 0.1706], ["C", 0.8333, 0.6667, 0.1706], ["C", 0.8333, 0.1667, 0.1706], ["Si", 1.0, 0.5, 0.2102], ["Si", 0.1667, 0.8333, 0.2102], ["Si", 0.0, 0.0, 0.2102], ["Si", 0.1667, 0.3333, 0.2102], ["Si", 0.3333, 0.6667, 0.2102], ["Si", 0.3333, 0.1667, 0.2102], ["Si", 0.5, 0.5, 0.2102], ["Si", 0.6667, 0.8333, 0.2102], ["Si", 0.5, 1.0, 0.2102], ["Si", 0.6667, 0.3333, 0.2102], ["Si", 0.8333, 0.6667, 0.2102], ["Si", 0.8333, 0.1667, 0.2102], ["C", 0.1667, 0.6667, 0.2233], ["C", 0.3333, 0.0, 0.2233], ["C", 0.1667, 0.1667, 0.2233], ["C", 0.3333, 0.5, 0.2233], ["C", 0.5, 0.8333, 0.2233], ["C", 0.5, 0.3333, 0.2233], ["C", 0.6667, 0.6667, 0.2233], ["C", 0.8333, 0.0, 0.2233], ["C", 0.6667, 0.1667, 0.2233], ["C", 0.8333, 0.5, 0.2233], ["C", 0.0, 0.8333, 0.2233], ["C", 0.0, 0.3333, 0.2233], ["H", 0.1667, 0.6667, 0.2456], ["H", 0.3333, 0.0, 0.2456], ["H", 0.1667, 0.1667, 0.2456], ["H", 0.3333, 0.5, 0.2456], ["H", 0.5, 0.8333, 0.2456], ["H", 0.5, 0.3333, 0.2456], ["H", 0.6667, 0.6667, 0.2456], ["H", 0.8333, 0.0, 0.2456], ["H", 0.6667, 0.1667, 0.2456], ["H", 0.8333, 0.5, 0.2456], ["H", 0.0, 0.8333, 0.2456], ["H", 0.0, 0.3333, 0.2456], ["P", 0.6705, 0.102, 0.9452], ["P", 0.9681, 0.601, 0.7608], ["O", 0.6631, 0.8152, 0.9661], ["P", 0.1962, 0.0354, 0.8558], ["N", 0.3311, 0.0143, 0.8429], ["O", 0.1701, 0.7094, 0.9237], ["O", 0.1147, 0.7277, 0.7561], ["O", 0.8314, 0.3645, 0.8136], ["O", 0.5709, 0.6721, 0.6638], ["O", 0.2224, 0.7462, 0.8607], ["O", 0.1454, 0.9359, 0.8815], ["O", 0.276, 0.3441, 0.8237], ["O", 0.9097, 0.6069, 0.7907], ["O", 0.0178, 0.4131, 0.6878], ["O", 0.317, 0.9715, 0.7216], ["O", 0.5, 0.5273, 0.6058], ["Ga", 0.2619, 0.8549, 0.8949], ["O", 0.7999, 0.1283, 0.6065], ["O", 0.7811, 0.1781, 0.6826], ["N", 0.4388, 0.876, 0.7583], ["Ga", 0.2693, 0.2014, 0.6761], ["O", 0.7242, 0.6664, 0.7043], ["O", 0.6225, 0.1839, 0.8523], ["O", 0.1343, 0.0188, 0.9332], ["P", 0.1671, 0.5906, 0.9417], ["O", 0.9482, 0.4532, 0.7544], ["O", 0.1773, 0.8681, 0.9676], ["O", 0.8035, 0.8173, 0.921], ["O", 0.5876, 0.0776, 0.722], ["N", 0.4455, 0.5421, 0.7089], ["P", 0.334, 0.4097, 0.7274], ["O", 0.9338, 0.2153, 0.7265], ["P", 0.6555, 0.5976, 0.8425], ["O", 0.0157, 0.0226, 0.6042], ["O", 0.3517, 0.3367, 0.6501], ["Ga", 0.6057, 0.9843, 0.691], ["O", 0.6686, 0.3731, 0.9661], ["N", 0.0848, 0.0251, 0.8339], ["O", 0.9765, 0.0414, 0.9674], ["O", 0.1072, 0.1242, 0.6493], ["O", 0.6455, 0.4188, 0.7889], ["Ga", 0.5001, 0.5074, 0.6435], ["O", 0.6187, 0.6764, 0.8227], ["O", 0.0321, 0.5353, 0.9641], ["O", 0.4672, 0.9055, 0.8361], ["O", 0.1625, 0.4703, 0.9265], ["O", 0.7062, 0.362, 0.6069], ["O", 0.5394, 0.011, 0.9659], ["Ga", 0.1144, 0.181, 0.9414], ["O", 0.6563, 0.9768, 0.6494], ["P", 0.678, 0.8328, 0.9344], ["O", 0.8588, 0.6323, 0.7426], ["O", 0.666, 0.8575, 0.6051], ["O", 0.348, 0.9858, 0.9279], ["O", 0.1549, 0.2933, 0.606], ["P", 0.6863, 0.6569, 0.9045], ["O", 0.4614, 0.9722, 0.8855], ["O", 0.516, 0.4342, 0.8491], ["P", 0.1487, 0.1544, 0.6193], ["P", 0.496, 0.0429, 0.8565], ["P", 0.5768, 0.6742, 0.6961], ["O", 0.807, 0.1637, 0.9651], ["O", 0.8057, 0.6433, 0.9671], ["P", 0.2952, 0.8435, 0.8353], ["O", 0.3196, 0.6681, 0.6047], ["O", 0.2732, 0.263, 0.7109], ["N", 0.1607, 0.7916, 0.608], ["N", 0.2906, 0.2089, 0.8694], ["O", 0.4665, 0.1379, 0.7595], ["O", 0.4116, 0.9007, 0.6792], ["O", 0.5294, 0.9952, 0.6061], ["O", 0.6602, 0.4826, 0.6473], ["O", 0.5317, 0.5055, 0.9668], ["P", 0.3503, 0.359, 0.8506], ["O", 0.1848, 0.3261, 0.9669], ["P", 0.4581, 0.0088, 0.7427], ["O", 0.863, 0.5398, 0.695], ["O", 0.1813, 0.6284, 0.6481], ["P", 0.2869, 0.917, 0.6908], ["Ga", 0.2817, 0.7322, 0.7744], ["O", 0.329, 0.3075, 0.9223], ["P", 0.7824, 0.4648, 0.8064], ["N", 0.7039, 0.6665, 0.8734], ["Ga", 0.5371, 0.3305, 0.7574], ["P", 0.2504, 0.0034, 0.9472], ["P", 0.9098, 0.2706, 0.7005], ["Ga", 0.0974, 0.1644, 0.8113], ["O", 0.9049, 0.5203, 0.6419], ["O", 0.7663, 0.5481, 0.8335], ["O", 0.3069, 0.4289, 0.8762], ["P", 0.7739, 0.5006, 0.6271], ["O", 0.6411, 0.4119, 0.7241], ["O", 0.2755, 0.0337, 0.674], ["O", 0.3044, 0.6662, 0.9641], ["O", 0.2241, 0.7897, 0.8082], ["O", 0.2849, 0.1505, 0.6068], ["O", 0.3377, 0.1402, 0.9673], ["Ga", 0.0962, 0.3952, 0.7676], ["P", 0.2468, 0.2845, 0.8959], ["O", 0.1419, 0.7743, 0.6897], ["O", 0.6837, 0.976, 0.9276], ["P", 0.6626, 0.9895, 0.6191], ["O", 0.6657, 0.2017, 0.9258], ["N", 0.6756, 0.5261, 0.9216], ["P", 0.768, 0.5565, 0.7157], ["O", 0.8165, 0.6331, 0.6065], ["O", 0.2157, 0.5534, 0.7868], ["O", 0.4021, 0.3873, 0.7542], ["O", 0.0351, 0.2197, 0.7836], ["O", 0.6235, 0.8298, 0.7042], ["Ga", 0.0317, 0.5894, 0.6743], ["O", 0.2072, 0.4295, 0.7351], ["P", 0.669, 0.5091, 0.9536], ["O", 0.0538, 0.5106, 0.6032], ["O", 0.5592, 0.6987, 0.9182], ["O", 0.085, 0.2065, 0.9029], ["P", 0.1766, 0.6598, 0.6178]]}, "definitions": "The barrier for holes is the channel's valence edge less the insulator's, and that for electrons is the insulator's conduction edge less the channel's. By our own rule, the glass's valence edge passes over one filled level for every 20 anions, which in oxides usually puts it 0.2 to 0.7 eV under the highest, and with nitrogen can put it further. Its conduction edge passes over up to as many empty levels that are spread over fewer than ten atoms.", "run_times": ["r²SCAN and HSE06 on the channel's crystal (8 atoms): 8 s on 16 vCPUs (Intel Xeon).", "melt, quench and vibrations of the glass with PET-MAD, 6 runs (115 atoms): 1,122 to 2,436 s each on 4 vCPUs (AMD EPYC, Intel Xeon).", "r²SCAN relaxation of the glass in the DFT code, 6 runs (115 atoms): 440 to 986 s each on 16 vCPUs (Intel Xeon).", "levels of the glass in the DFT code, once with HSE06 and twice with dielectric-dependent PBE0, 6 runs (115 atoms): 444 to 763 s each on 16 vCPUs (Intel Xeon).", "melt and quench of the insulator on the channel with PET-MAD, 10 runs (285 atoms): 775 to 1,311 s each on 16 vCPUs (AMD EPYC, Intel Xeon).", "r²SCAN relaxation of the stack in the DFT code, 10 runs (381 atoms): 299 to 1,140 s each on 16 vCPUs (Intel Xeon)."]}